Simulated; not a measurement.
{"formula": "NiSbF", "space_group": "Pmn2_1", "property": "plasma frequency and Fermi velocity", "method": {"name": "r²SCAN", "program": "The DFT code and BoltzTraP2 26.3.1", "known_error": "In our tests on 28 metals, its plasma frequencies missed the measured ones by 13% in the median and were mostly too high, most of all in the magnets Fe and FeSn, at 1.7 and 2.6 times the measured."}, "notes": ["BoltzTraP2 interpolated the bands from 1440 irreducible k-points. The sums over the Fermi surface are at 300 K, without spin–orbit coupling. The plasma frequency is Drude's, unscreened. All electrons are taken to have one mean free path λ, which isn't calculated. Correlations that make electrons heavier are left out.", "These are the figures of the magnetic order that is given, and can change much with that order.", "The remaining notes are on the crystal's structure and ground state.", "Without a U, r²SCAN can turn an insulating oxide or halide with moments into a metal.", "r²SCAN can give a metal moments that are too large, or that the real one lacks, and can choose the wrong order."], "caution": "The crystal's structure or ground state is in some doubt; see the notes after the results.", "values": {"plasma_frequency_eV": 1.66, "rms_fermi_velocity_1e5_m_per_s": 2.93, "resistivity_times_mean_free_path_1e-16_ohm_m2": 59.1, "lowest_plasma_frequency_eV": 0.69, "highest_plasma_frequency_eV": 2.26, "resistivity_times_mean_free_path_along_best_axis_1e-16_ohm_m2": 34.6, "resistivity_times_mean_free_path_along_worst_axis_1e-16_ohm_m2": 237}, "structure": {"cell": {"a": 3.547, "b": 6.05, "c": 4.73}, "sites": [["Ni", "2a", 0, 0.1865, 0], ["Sb", "2a", 0, 0.5724, 0.2392], ["F", "2a", 0, -0.054, 0.7081]], "relaxed_in": "r²SCAN", "starting_structure": "a calculated one from the Open Quantum Materials Database"}, "ground_state": {"method": "r²SCAN", "program": "dft", "energy_above_hull_meV_per_atom": 446, "magnetic_order": "antiferromagnetic"}, "notes_on_the_results": {"notes": ["The plasma frequency is 2.26 eV along a, 1.63 along c and 0.69 along b, with a root mean square of 1.66. On their own k-mesh, these sums have 0.21 states per eV and atom at the Fermi level.", "The resistivity times λ is 34.6 × 10⁻¹⁶ Ω m² along a, 56.8 along c and 237 along b, with a harmonic mean of 59.1.", "The remaining notes are on the crystal's structure and ground state.", "The crystal's relaxation moved far from the starting structure."]}, "run_times": {"this_property": ["r²SCAN single point with band energies, 6 runs (6 atoms, 840 k-points, spin-polarised): from 24 s (bands at 320 k-points) to 44 s (bands at 720 k-points) on 16 vCPUs, summing to 3.0 min.", "BoltzTraP2, band interpolation and Boltzmann transport, 3 runs (6 atoms, 6 bands): from 4 s (215 irreducible k-points) to 14 s (1,440 irreducible k-points) on 4 vCPUs (AMD EPYC), summing to 24 s.", "Together these used 50 vCPU-minutes."]}}